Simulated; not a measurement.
{"formula": "Pd3Au", "space_group": "I4/mmm", "property": "orbital make-up of the electronic states", "method": {"name": "r²SCAN, with Löwdin's projections of the states", "program": "our DFT code", "known_error": "In our tests on 61 crystals, our DFT code and VASP agreed within 0.05 eV on a centre and 1 point on a share nine times in ten, but another choice of orbitals often changes a share by 10 to 60% of itself, and typically moves a centre by 0.1 eV, or by 0.3 for an early metal's d and 0.7 for a metal's p."}, "notes": ["Our DFT code projects the states on free atoms' orbitals, made orthogonal by Löwdin's method, and our own script averages over energy, so counts and shares are approximate.", "A shell's centre is the mean energy of the middle 80% of its filled states, over all its element's atoms, and its marks are the means around their 10% and 90% points. Its count includes its share of the bonds, so a formally empty shell has one too.", "Energies are from the Fermi level, and states are counted down to −12 eV. A shell may have gaps between its marks, so its centre is a mean and needn't be a level. Weight in a distant band can pull a mark far out, and the centre too.", "Densities of states are of both spins, and are converged to about 5%, except beside narrow peaks and in dips. Those at the Fermi level are averaged over about 0.1 eV, so beside a steep edge they take in its tail.", "The rest of the states lies in shells that aren't named, such as most elements' outer s, or in no orbital, as between the atoms. Most metals' empty p shells aren't projected on, so their neighbours' counts and shares take in part of that weight.", "These states are calculated without spin–orbit coupling, which would split Au 5d."], "caution": "The crystal's structure or ground state is in some doubt; see the notes after the results.", "structure": {"cell": {"a": 3.964, "c": 7.928}, "sites": [["Pd", "2a", 0, 0, 0], ["Pd", "4d", 0, 0.5, 0.25], ["Au", "2b", 0, 0, 0.5]], "relaxed_in": "r²SCAN", "starting_structure": "a calculated one from the Alexandria database"}, "values": {"filled_shells": {"Pd 4d": {"electrons_per_atom": 9.3, "centre_eV": -2.26, "lower_mark_eV": -4.7, "upper_mark_eV": -0.4}, "Au 5d": {"electrons_per_atom": 9.7, "centre_eV": -3.93, "lower_mark_eV": -5.3, "upper_mark_eV": -1.1}}, "states_at_the_fermi_level_per_eV_per_atom": 1.16, "mean_states_per_eV_per_atom_in_ranges_from_the_fermi_level": {"−1.5 to 0 eV": 1.88, "−0.3 to 0 eV": 1.77, "0 to 0.3 eV": 0.78, "0 to 1.5 eV": 0.36}, "shares_at_the_fermi_level_percent": {"Pd 4d": 88, "Au 5d": 7, "the rest": 5}, "states_at_the_fermi_level_per_eV_per_atom_of_its_element": {"Pd 4d": 1.37, "Au 5d": 0.32}}, "ground_state": {"method": "r²SCAN", "program": "our DFT code", "energy_above_hull_meV_per_atom": 0, "magnetic_order": "ferromagnetic"}, "notes_on_the_results": {"notes": ["Within 1.5 eV of the Fermi level the density of states, per eV and atom and averaged over about 0.1 eV, is highest (2.29) at −0.35 eV. Within 1.5 eV of the Fermi level it is lowest (0.24) at +0.85 eV.", "The remaining notes are on the crystal's structure and ground state.", "DFT often gives a metal weak moments that the real one lacks, so this one's may not be real.", "Spin–orbit coupling takes the ground state's largest spin moment from 0.24 to 0.15 μB."]}, "run_times": {"this_property": ["Our DFT code, r²SCAN single point with density of states (4 atoms, 10×10×10 k-mesh, 19×19×19 k-mesh for the density of states, spin-polarised): 21 s on 16 vCPUs (AMD EPYC)."]}}